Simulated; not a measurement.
{"formula": "WSi2", "space_group": "P6_222", "property": "thermal expansion", "method": {"name": "the quasi-harmonic approximation to first order (Grüneisen's relation), by finite displacements in r²SCAN", "program": "The DFT code for the forces and stresses, with our own scripts for the phonons and their sums", "known_error": "In our test of r²SCAN on 31 insulators without moments, mostly simple and all bonded in three dimensions, the mean coefficient near 300 K was typically 9% from the measured one, and nine in ten were within 20%, while the seven whose axes were compared, all uniaxial, were typically 1 × 10⁻⁶/K off along an axis and 4 at worst, which a crystal that expands more may exceed."}, "notes": ["The phonons are frozen waves at 2 special wavevectors, in supercells of up to 36 atoms, with the crystal pulled and pushed by up to 0.8%.", "The modes and the stiffness are kept as at 0 K, so above 300 K a real crystal's coefficient usually rises further than these do.", "The full quasi-harmonic approximation, which lets the crystal soften as it swells and here, as a simplification, takes each frequency as a straight line in the strain, is no surer than the first order.", "The listed modes are at the volume of 0 K, and their Grüneisen parameters are for pressure from all sides. A single mode's is less sure than a group's, above all at a low frequency.", "Left out are defects, melting and other changes of phase, and any anharmonicity beyond the modes' shift with strain.", "A mean coefficient is over the directions, and at one temperature unless a range is named. The bulk moduli are Reuss's bound. Those at 0 and 300 K are the static lattice's at those temperatures' volumes, so they have only the softening that comes from swelling. The modes are grouped by frequency, and their Grüneisen parameters are weighted by heat capacity. Those, the thermal pressures and any compliances are at the volume of 0 K with zero-point motion, and the mean coefficient is the thermal pressure over three times the modulus there.", "Wavevectors q are in the reciprocal axes of the conventional cell.", "The values leave out spin–orbit coupling.", "The remaining notes are on the crystal's structure and ground state.", "A real form can lie above another if it is made at high pressure or temperature. DFT can also misrank two forms, as r²SCAN puts rutile above anatase, and hcp Co above bcc.", "In an intermetallic compound, boride, carbide or silicide of a transition metal, the gap in r²SCAN can be too wide as well as too narrow."], "structure": {"cell": {"a": 4.58, "c": 6.609}, "sites": [["W", "3c", 0.5, 0, 0], ["Si", "6i", 0.1636, 0.3272, 0]], "relaxed_in": "r²SCAN", "starting_structure": "a calculated one from the Materials Project"}, "values": {"mean_linear_expansion_at_300_K_1e-6_per_K": 7.1, "expansion_by_axis_at_300_K_1e-6_per_K": {"a": 8.4, "b": 8.4, "c": 4.4}, "thermal_pressure_by_axis_at_300_K_MPa_per_K": {"a": 5.2, "b": 5.2, "c": 4.5}, "compliances_at_0_K_per_TPa": {"S11 + S12": 2.29, "S13": -0.77, "S33": 2.79}, "mean_linear_expansion_by_temperature_1e-6_per_K": {"100 K": 3.2, "200 K": 6.0, "300 K": 7.1, "400 K": 7.6, "500 K": 7.8, "700 K": 8.1, "1000 K": 8.2, "1300 K": 8.3}, "mean_linear_expansion_from_300_to_1000_K_1e-6_per_K": 7.9, "fully_quasi_harmonic_expansion_at_300_K_1e-6_per_K": 7.4, "mean_gruneisen_parameter_at_300_K": 1.88, "mean_frequency_by_third_of_the_modes_cm-1": {"lowest": 152, "middle": 282, "highest": 391}, "gruneisen_parameter_by_third_of_the_modes": {"lowest": 2.0, "middle": 1.9, "highest": 1.7}, "part_of_mean_expansion_by_third_of_the_modes_1e-6_per_K": {"lowest": 2.8, "middle": 2.3, "highest": 1.9}, "thermal_pressure_at_300_K_MPa_per_K": 5.0, "zero_point_swelling_percent_of_volume": 0.47, "volume_at_300_K_Å3_per_atom": 13.45, "density_at_300_K_g_per_cm3": 9.88, "static_bulk_modulus_GPa": 237, "bulk_modulus_at_0_K_GPa": 233, "bulk_modulus_at_300_K_GPa": 230, "heat_capacity_at_constant_pressure_at_300_K_J_per_K_mol_atoms": 21.6, "specific_heat_at_300_K_J_per_g_K": 0.27, "calculated_wavevectors": [{"at": "q = (1/4, 0, 1/4)", "percent_of_zone": 50.0, "modes_as_cm-1_and_gruneisen_parameter": [[82, 2.4], [96, 1.7], [126, 2.3], [146, 1.8], [148, 1.5], [171, 2.03], [181, 1.71], [187, 1.62], [195, 1.63], [217, 1.73], [240, 1.87], [262, 1.88], [270, 1.86], [292, 1.79], [299, 1.89], [320, 1.92], [323, 2.0], [337, 1.79], [342, 1.85], [358, 1.83], [373, 1.88], [386, 1.77], [391, 1.75], [395, 1.77], [413, 1.66], [429, 1.61], [432, 1.5]]}, {"at": "q = (1/4, 1/4, 1/4)", "percent_of_zone": 50.0, "modes_as_cm-1_and_gruneisen_parameter": [[105, 3.7], [110, 2.8], [143, 1.9], [151, 1.8], [160, 2.0], [176, 1.82], [179, 1.65], [186, 1.83], [197, 1.61], [219, 1.73], [230, 1.83], [257, 1.87], [262, 1.86], [276, 1.89], [299, 1.8], [316, 1.99], [329, 1.95], [337, 1.78], [343, 1.76], [351, 1.89], [357, 1.79], [372, 1.89], [380, 1.77], [396, 1.71], [427, 1.6], [443, 1.53], [447, 1.53]]}]}, "measured": ["Measured on WSi2 (I4/mmm): bulk modulus 222 GPa.", "Measured: density 10.12 g/cm³ (CrSi2 type (C40), X-ray density).", "Measured on WSi2 (I4/mmm): heat capacity 64.27 J/(mol K) (298.15 K).", "Measured on WSi2 (I4/mmm): linear thermal expansion coefficient 8.2 10⁻⁶/K (polycrystal, 298 to 1273 K).", "Measured on WSi2 (tetragonal, I4/mmm): linear thermal expansion coefficient 7.5 10⁻⁶/K (single crystal, in the basal plane, 293 to 1073 K).", "Measured on WSi2 (I4/mmm): linear thermal expansion coefficient 11.3 10⁻⁶/K (along c).", "Measured on WSi2 (tetragonal, I4/mmm): linear thermal expansion coefficient 8.2 10⁻⁶/K.", "Measured on WSi2 (I4/mmm): linear thermal expansion coefficient 8.31 10⁻⁶/K (298 to 1273 K).", "Measured on Si2W (I4/mmm): volume 13.48 Å³/atom (diffraction)."], "ground_state": {"method": "r²SCAN", "program": "dft", "energy_above_hull_meV_per_atom": 72, "magnetic_order": "none"}, "notes_on_the_results": {"notes": ["As a check, a set that samples the zone more coarsely (2 special wavevectors, in supercells of up to 18 atoms) gives a mean coefficient of 7.4 × 10⁻⁶/K and a mean Grüneisen parameter of 1.95. Along an axis the two sets' coefficients differ by up to 0.6 × 10⁻⁶/K. Both sets were chosen by the learned potentials PET-OMAD and PET-MAD, which give 7.7 and 7.4 × 10⁻⁶/K for the mean coefficient, on structures that the potentials relaxed and DFT didn't.", "In the coarser set of wavevectors, the Grüneisen parameters of the groups of modes differ by up to 0.20, and their mean frequencies by up to 3%.", "No mode at these wavevectors has a negative Grüneisen parameter.", "In DFT the crystal has no imaginary mode at the wavevectors that were calculated for these numbers, near the volume that zero-point motion gives it. The electrons are smeared by 0.25 eV, which can hide an instability that comes from states near the Fermi level. The crystal is stable throughout the zone in the learned potentials PET-OMAD, PET-MAD and PET-OMat, on structures that the potentials relaxed and DFT didn't.", "A separate calculation of its harmonic spectrum, by frozen waves, found no imaginary mode at its own wavevectors.", "The remaining notes are on the crystal's structure and ground state.", "The crystal lies 72 meV per atom above another structure of this formula, a measured one (COD 1532195) in space group I4/mmm."]}, "run_times": {"this_property": ["The learned potential PET-OMAD, relaxation, and quasi-harmonic phonons in supercells (9-atom unit cell): 71 s on 4 vCPUs (Intel Xeon).", "The learned potential PET-MAD, relaxation, and quasi-harmonic phonons in supercells (9-atom unit cell): 3.5 min on 4 vCPUs (AMD EPYC).", "The learned potential PET-OMat, relaxation, and quasi-harmonic phonons in supercells (9-atom unit cell): 64 s on 4 vCPUs (Intel Xeon).", "r²SCAN single point, 12 runs (9 atoms, 700 k-points): 12 to 19 s each on 4 vCPUs (AMD EPYC), summing to 3.3 min.", "r²SCAN single point, 176 runs: from 10 s (18 atoms, 112 k-points) to 38 s (36 atoms, 60 k-points) on 16 vCPUs (AMD EPYC), summing to 67 min.", "Together these used 19 vCPU-hours."]}}